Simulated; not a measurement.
{"formula": "KFeS2", "space_group": "C2/c", "property": "relaxed structure and formation energy", "method": {"name": "r²SCAN", "program": "dft", "known_error": "On compounds other than oxides and halides in our tests, it missed measured formation enthalpies by 0.06 eV per atom and volumes by 1.6% on average. Its competing phases and elements may have used any of our builds. Put on one zero, their energies agreed within 0.13 meV per atom in nine of ten, but about one magnetic run in fifty ended in another state."}, "notes": ["A learned potential took the relaxation's first steps, and DFT finished it. No distortion of lower symmetry was looked for, except any that an order of spins or orbitals brings, so the crystal may be unstable against one.", "The hull is built from a list of measured and predicted phases of these elements, in the same method. Most of those were relaxed by a learned potential and then loosely by DFT, which in a few left the potential's cell as it was.", "In our tests the cohesive energies of 22 transition metals missed by 0.4 eV per atom on average, and a compound carries its elements' errors in proportion.", "The formation energy is relative to bcc K, ferromagnetic bcc Fe and orthorhombic S₈.", "r²SCAN can choose the wrong magnetic order, or give one to a crystal that really has none."], "caution": "Some of these results are doubtful; see the notes after them.", "values": {"formation_energy_eV_per_atom": -1.042, "energy_above_hull_meV_per_atom": 0, "cohesive_energy_eV_per_atom": 3.9, "band_gap_eV": 1.26, "gap_is_direct": false, "least_direct_gap_eV": 1.45, "density_g_per_cm3": 2.64, "volume_Å3_per_atom": 25.01, "magnetic_order": "antiferromagnetic", "kind_of_order_is_decided_in_this_method": true, "net_moment_μB_per_formula_unit": 0.0, "dimensions_of_bonding": 3, "is_polar": false, "nearest_neighbours_Å": {"Fe–S": 2.23, "K–S": 3.32}, "neighbours": {"K": "8 S at 3.32 to 3.47 Å", "Fe": "4 S at 2.23 Å and 2 Fe at 2.71 Å [FeS₄ tetrahedron, angles 105 to 115°]", "S": "2 Fe at 2.23 Å (75° apart) and 4 K at 3.32 to 3.47 Å"}, "shortest_distances_of_other_pairs_Å": {"K–Fe": 3.88}, "lowest_mixture_of_other_formulas": [{"formula": "K7Fe5S10", "space_group": "C2/c", "share_of_atoms": 0.5, "formation_energy_eV_per_atom": -1.113, "structure_is_from": "the Materials Project"}, {"formula": "KFe2S3", "space_group": "Cmcm", "share_of_atoms": 0.409, "formation_energy_eV_per_atom": -0.91, "structure_is_from": "the Materials Project"}, {"formula": "KS3", "space_group": "P2_1/c", "share_of_atoms": 0.091, "formation_energy_eV_per_atom": -0.625, "structure_is_from": "the Materials Project"}], "energy_above_that_mixture_meV_per_atom": -57}, "measured": ["Measured at an unlisted temperature: a = 7.050 Å, b = 11.280 Å, c = 5.400 Å and β = 112.50° (Recueil des Travaux Chimiques des Pays-Bas et de la Belgique 61, 910, 1942; COD 1527168). Cells that old were often given in kX units, and so may be 0.2% too short. The relaxed volume is 0.9% larger. In the measured cell, the relaxed fractional coordinates put every atom within 0.05 Å of its measured place.", "The measured magnetic order is antiferromagnetic, with antiparallel neighbours along the iron chains, by neutron diffraction (quoted by Kiiamov et al., Molecules, 2022).", "The measured ordered moment of its Fe atoms is 2.43 μB (quoted by Li et al., Physical Review B, 2021).", "The measured Néel temperature is 250 K, by neutron diffraction and heat capacity (quoted by Kiiamov et al., Molecules, 2022).", "The measured direction of the moments is 13.6° from the 5.4 Å axis, by neutron diffraction (quoted by Mauger et al., Physical Review B, 1984).", "A real order can be non-collinear, or repeat over a longer distance than any of the few arrangements that are calculated.", "An ordered moment that is measured by neutrons includes the orbital part, and in an antiferromagnet is lowered by zero-point fluctuations of the spins, while a calculated one is the spin within a sphere.", "Measured: band gap 0.35 eV.", "Measured: density 2.56 g/cm³.", "Measured: density 2.563 g/cm³.", "Measured: density 2.663 g/cm³ (pore-free reference density).", "Measured: volume 24.80 Å³/atom (diffraction)."], "structure": {"cell": {"a": 7.086, "b": 11.338, "c": 5.42, "beta": 113.23}, "sites": [["K", "4e", 0, 0.1423, 0.25], ["Fe", "4e", 0, 0.5036, 0.25], ["S", "8f", 0.1949, 0.3911, 0.1067]], "relaxed_in": "r²SCAN", "before_relaxation": {"source": "a measured one from the Crystallography Open Database", "space_group": "C2/c", "cell": {"a": 7.05, "b": 11.28, "c": 5.4, "beta": 112.5}, "sites": [["K", "4e", 0, 0.145, 0.25], ["Fe", "4e", 0, 0.508, 0.25], ["S", "8f", 0.195, 0.389, 0.1]]}}, "notes_on_the_results": {"notes": ["Through its 4 S, Fe shares edges with 2 Fe. That count leaves out K.", "Another structure of this formula, one built by analogy with a form of RbFeS₂, in space group Immm, lies 17 meV per atom above the crystal.", "The relaxed crystal is itself among the listed phases, one from the Materials Project, and the Materials Project or the COD lists a sample in its space group.", "The band gap is indirect, from the zone-boundary point k = (0, 0, 0.5) to the zone-boundary point k = (0, 1, 0). The least direct gap lies at the zone-boundary point k = (0, 0, 0.5). Here k is in the reciprocal axes of the conventional cell.", "Without a U, the gap in r²SCAN of a compound with moments on an open d shell can be several times too narrow."]}, "run_times": {"relaxation_and_ground_state": ["r²SCAN single point, 3 runs (8 atoms): from 8 s (48 k-points, spin-polarised) to 12 s (216 k-points, light settings) on 4 vCPUs (AMD EPYC), summing to 29 s.", "r²SCAN single point, 24 runs (spin-polarised): from 6 s (8 atoms, 240 k-points, light settings) to 22 s (16 atoms, 144 k-points, light settings) on 16 vCPUs (AMD EPYC), summing to 5.3 min.", "r²SCAN relaxation, 4 runs (spin-polarised): from 7 s (8 atoms, 48 k-points, 5 steps) to 25 s (16 atoms, 60 k-points, 10 steps) on 16 vCPUs (AMD EPYC), summing to 70 s.", "r²SCAN single point (8 atoms, 48 k-points, spin-polarised): 18 s on 4 vCPUs (AMD EPYC).", "r²SCAN relaxation (8 atoms, 192 k-points, spin-polarised, 9 steps): 1.7 min on 16 vCPUs (AMD EPYC).", "r²SCAN single point with band energies, 2 runs (8 atoms, 192 k-points, spin-polarised): 10 s (bands at 12 k-points) and 21 s (bands at 89 k-points) on 16 vCPUs (AMD EPYC).", "Together these used 2.4 vCPU-hours."]}}